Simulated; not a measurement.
{"material": "amorphous Al₇₃Y₂₁Si₆ oxynitride with 31% N", "family": "silicate glasses and oxynitrides", "design": {"base": "Al", "second": "Si", "second_percent": 6, "third": "Y", "third_percent": 21, "fourth": null, "fourth_percent": 0, "nitrogen": 31}, "nominal_atomic_percent": {"Al": 31.4, "N": 17.66, "O": 39.32, "Si": 2.58, "Y": 9.03}, "method": "One cell of this glass, which learned potentials quenched from the melt and DFT then relaxed. One cell's values scatter about the glass's. Springs kept the hot anions from pairing. So fast a quench leaves more disorder than a real glass has, and the composition may really crystallise or unmix. VASP then calculated the cells in r²SCAN+rVV10 at one k-point, without spin. A cell counts as relaxed if no force is over 0.15 eV/Å. A learned potential proposes how the ions follow a strain or a field, and directions in which it slides are pinned. That can leave one cell's modulus a fifth too high. The moduli are Voigt's averages, an upper bound. Neighbours are counted within 1.32 times the cation's usual distance to its three nearest anions, and their means are over the cations. The mean bond length averages each kind of bond's median. The formation energy is from the elements' crystals and molecules, whose runs had their own cutoff and k-meshes, with no correction. The electrons' responses are plain r²SCAN's. The spectrum is of independent electrons on a finer mesh, with the empty bands raised by HSE06's shift. Tauc's line is fitted where α is 30,000 to 200,000 per cm, and no gap is given where it ends well below the cells' lowest transitions. The index is at 633 nm, from ε∞ in a finite field, with that spectrum's dispersion.", "check_against_measurements": {"summary": "Against measurements on dense films and bulk glasses of oxides and oxynitrides, this method's mean error, and its root-mean-square error in a change, were: density 1% low and 5% (45 cases); Young's modulus 18% low and 21% (29 cases); index 1% high and 3% (34 cases); dielectric constant κ 3% low and 37% (76 cases); Tauc gap 13% low and 23% (31 cases, and 1 with no value). Over amorphous materials of all sorts, they were 1% high and 2% for 50 bond lengths, and 1% high and 13% for 53 coordination numbers. No formation energy or thermal conductivity was compared.", "properties": {"density": {"bar": "met", "least_change_taken_as_resolved": "12%"}, "Young's modulus": {"bar": "missed, with an error in a change of 21% (23% among films), against a bar of 11% and 64% for predicting no change", "least_change_taken_as_resolved": "26%"}, "refractive index": {"bar": "missed, with an error in a change of 4.1% among films, against a bar of 3.5% and 19% for predicting no change", "least_change_taken_as_resolved": "7%"}, "dielectric constant κ": {"bar": "missed, with an error in a change of 37% (45% among films), against a bar of 15% and 90% for predicting no change", "least_change_taken_as_resolved": "45%"}, "Tauc gap": {"bar": "missed, with an error in a change of 23%, against a bar of 9% and 39% for predicting no change", "least_change_taken_as_resolved": "26%"}, "mean bond length": {"bar": "missed, with an error in a change of 2.7% among films, against a bar of 2% and 22% for predicting no change", "least_change_taken_as_resolved": "4%"}, "mean coordination number": {"bar": "missed, with an error in a change of 13% (15% among films), against a bar of 10% and 69% for predicting no change", "least_change_taken_as_resolved": "17%"}}}, "atoms_in_the_cell": {"Al": 31, "N": 18, "O": 39, "Si": 3, "Y": 9}, "density_g_per_cm3": 3.64, "youngs_modulus_gpa": 158.898, "mean_coordination": 4.558, "mean_bond_length_angstrom": 1.965, "formation_energy_ev_per_atom": -2.696, "static_dielectric_constant": 11.708, "refractive_index": 1.896, "tauc_gap_ev": 4.343, "bulk_modulus_gpa": 129.58, "shear_modulus_gpa": 61.321, "electronic_dielectric_constant": 3.495, "hse06_gap_between_levels_at_gamma_ev": 3.799, "failures": [], "structure_from_the_learned_potential": {"cubic_cell_side_angstrom": 10.591, "positions_angstrom": {"Al": [[5.224, 4.939, 1.27], [10.215, 6.153, 1.939], [4.011, 3.718, 6.867], [9.842, 1.466, 6.427], [4.619, 0.501, 7.698], [8.577, 5.908, 7.194], [10.193, 4.345, 8.532], [1.119, 7.679, 10.526], [8.115, 9.935, 0.936], [5.251, 3.031, 9.268], [10.335, 10.442, 9.27], [5.818, 5.756, 8.607], [5.252, 1.631, 4.764], [9.283, 2.031, 0.427], [10.519, 0.856, 3.024], [6.88, 6.746, 5.198], [3.772, 7.263, 4.383], [5.639, 4.519, 4.279], [1.168, 3.671, 5.287], [2.111, 0.966, 0.867], [1.297, 3.438, 2.123], [9.204, 7.67, 9.621], [6.675, 8.661, 7.75], [5.876, 8.799, 2.483], [8.269, 0.396, 4.113], [7.455, 0.87, 8.882], [8.837, 8.548, 3.439], [9.337, 8.425, 6.323], [2.935, 9.442, 2.294], [4.867, 9.236, 5.363], [0.501, 6.601, 4.629]], "N": [[1.205, 5.239, 1.674], [7.841, 8.315, 0.115], [4.212, 4.981, 8.24], [9.229, 5.968, 8.88], [5.691, 7.668, 8.908], [3.13, 10.193, 8.206], [9.589, 1.561, 4.572], [4.134, 2.251, 8.015], [8.793, 0.451, 10.129], [1.762, 2.831, 3.776], [4.365, 8.898, 3.566], [2.206, 6.627, 3.917], [9.115, 10.187, 2.547], [2.173, 8.001, 1.445], [6.24, 5.835, 0.06], [5.194, 3.277, 5.524], [2.35, 6.983, 9.393], [1.704, 0.312, 2.648]], "O": [[8.768, 9.486, 5.046], [10.065, 7.297, 3.326], [2.268, 2.716, 0.823], [4.14, 1.412, 3.403], [1.006, 0.782, 10.082], [9.221, 4.261, 7.0], [5.028, 0.295, 5.911], [10.374, 2.293, 1.867], [8.24, 1.55, 7.357], [7.354, 4.815, 4.706], [3.552, 8.096, 5.999], [0.62, 2.558, 6.62], [6.798, 5.86, 7.024], [2.529, 4.393, 6.169], [7.162, 7.908, 3.429], [5.259, 8.145, 0.965], [6.271, 8.361, 6.012], [0.033, 4.901, 4.694], [3.756, 5.746, 1.71], [7.849, 2.647, 1.32], [0.445, 7.799, 6.068], [1.329, 4.127, 8.731], [6.248, 10.342, 8.154], [8.482, 8.535, 7.875], [9.579, 3.217, 9.763], [8.645, 6.918, 5.722], [3.521, 10.465, 0.851], [8.886, 5.079, 1.981], [2.382, 0.574, 5.258], [5.187, 6.208, 4.583], [10.165, 7.051, 0.486], [6.546, 10.3, 1.779], [5.8, 3.982, 2.628], [6.848, 1.444, 4.012], [0.085, 8.761, 9.462], [0.041, 0.159, 7.489], [4.687, 3.563, 0.263], [6.203, 1.639, 9.886], [6.684, 3.978, 8.746]], "Si": [[2.519, 1.338, 3.83], [6.371, 7.529, 10.509], [2.34, 6.436, 2.225]], "Y": [[5.763, 1.777, 1.542], [8.584, 3.521, 3.373], [1.864, 9.584, 6.559], [1.885, 1.876, 8.294], [8.132, 4.713, 10.572], [7.228, 3.445, 6.695], [2.689, 6.29, 7.361], [2.717, 4.799, 10.254], [3.758, 8.746, 9.873]]}}, "structure_relaxed_by_dft": {"cubic_cell_side_angstrom": 10.581, "positions_angstrom": {"Al": [[5.223, 4.924, 1.275], [10.19, 6.141, 1.937], [4.002, 3.712, 6.855], [9.828, 1.475, 6.424], [4.619, 0.498, 7.694], [8.573, 5.885, 7.174], [10.185, 4.335, 8.515], [1.116, 7.675, 10.518], [8.108, 9.917, 0.94], [5.243, 3.041, 9.251], [10.325, 10.429, 9.261], [5.81, 5.753, 8.604], [5.246, 1.627, 4.754], [9.274, 2.023, 0.423], [10.507, 0.86, 3.028], [6.873, 6.745, 5.196], [3.77, 7.263, 4.383], [5.626, 4.519, 4.271], [1.165, 3.671, 5.281], [2.112, 0.966, 0.869], [1.292, 3.44, 2.116], [9.199, 7.662, 9.61], [6.673, 8.653, 7.744], [5.872, 8.786, 2.488], [8.267, 0.387, 4.124], [7.447, 0.869, 8.873], [8.835, 8.539, 3.434], [9.337, 8.412, 6.329], [2.943, 9.438, 2.3], [4.865, 9.229, 5.368], [0.503, 6.603, 4.624]], "N": [[1.203, 5.242, 1.673], [7.835, 8.297, 0.12], [4.21, 4.962, 8.236], [9.236, 5.963, 8.86], [5.684, 7.663, 8.902], [3.129, 10.179, 8.203], [9.585, 1.558, 4.57], [4.131, 2.247, 8.0], [8.782, 0.442, 10.124], [1.755, 2.833, 3.767], [4.359, 8.896, 3.572], [2.199, 6.653, 3.9], [9.109, 10.18, 2.551], [2.186, 8.004, 1.428], [6.224, 5.822, 0.049], [5.18, 3.275, 5.512], [2.351, 6.975, 9.387], [1.701, 0.309, 2.647]], "O": [[8.787, 9.47, 5.043], [10.055, 7.288, 3.317], [2.257, 2.716, 0.808], [4.135, 1.414, 3.394], [1.006, 0.77, 10.081], [9.205, 4.234, 6.992], [5.018, 0.299, 5.906], [10.356, 2.295, 1.865], [8.232, 1.551, 7.357], [7.341, 4.818, 4.701], [3.55, 8.09, 5.999], [0.623, 2.559, 6.613], [6.791, 5.852, 7.016], [2.53, 4.392, 6.153], [7.157, 7.907, 3.439], [5.254, 8.126, 0.979], [6.267, 8.352, 6.014], [0.041, 4.91, 4.708], [3.763, 5.742, 1.72], [7.829, 2.636, 1.294], [0.451, 7.789, 6.071], [1.337, 4.151, 8.703], [6.247, 10.333, 8.138], [8.479, 8.53, 7.877], [9.588, 3.2, 9.745], [8.637, 6.913, 5.72], [3.542, 10.48, 0.868], [8.861, 5.067, 1.976], [2.376, 0.573, 5.254], [5.179, 6.207, 4.578], [10.156, 7.051, 0.492], [6.539, 10.286, 1.772], [5.813, 3.965, 2.627], [6.848, 1.437, 4.015], [0.094, 8.751, 9.452], [0.036, 0.171, 7.491], [4.689, 3.556, 0.264], [6.184, 1.635, 9.863], [6.685, 3.976, 8.739]], "Si": [[2.513, 1.343, 3.824], [6.362, 7.518, 10.501], [2.341, 6.438, 2.215]], "Y": [[5.725, 1.757, 1.521], [8.535, 3.499, 3.349], [1.861, 9.577, 6.562], [1.877, 1.882, 8.292], [8.117, 4.697, 10.552], [7.211, 3.438, 6.679], [2.667, 6.281, 7.358], [2.729, 4.797, 10.228], [3.753, 8.738, 9.869]]}}, "run_times": ["melt and quench on the learned potential PET-MAD-S 1.6 (with VASP's single points, to correct its pressure), 6 runs (100 atoms): 2,697 to 6,159 s each on 4 vCPUs (AMD EPYC, Intel Xeon).", "r²SCAN+rVV10 relaxation in VASP, 6 runs (100 atoms): 226 to 430 s each on 16 vCPUs (AMD EPYC, Intel Xeon).", "r²SCAN response to a field in VASP, 4 runs (100 atoms): 1,004 to 1,939 s each on 16 vCPUs (AMD EPYC, Intel Xeon).", "r²SCAN+rVV10 force constants in VASP, 4 runs (100 atoms): 459 to 830 s each on 16 vCPUs (AMD EPYC, Intel Xeon).", "r²SCAN+rVV10 elastic constants in VASP, 6 runs (100 atoms): 644 to 913 s each on 16 vCPUs (AMD EPYC, Intel Xeon).", "HSE06 levels in VASP, 4 runs (100 atoms): 139 to 215 s each on 16 vCPUs (AMD EPYC).", "r²SCAN optical spectrum in VASP, 4 runs (100 atoms): 428 to 762 s each on 16 vCPUs (AMD EPYC, Intel Xeon)."]}